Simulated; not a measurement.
{"material": "amorphous B₆₅Na₃₅ oxide", "nominal_atomic_percent": {"B": 30.23, "Na": 16.28, "O": 53.49}, "how_its_cells_were_made": "The learned potential PET-MAD-S 1.6 cooled 6 melts of about 100 atoms (starting temperature 2000 to 2500 K) at 56 to 69 K/ps, with its pressure corrected to DFT's, to 45% of their starting temperature, and then to 300 K in a few ps. VASP, in r²SCAN+rVV10 without spin, then relaxed each glass's atoms and volume at 0 K. Springs kept the hot anions from pairing. So fast a quench leaves more disorder than a real glass has, and the composition may really crystallise or unmix.", "caution": "Some of these results are doubtful; see the notes after them.", "cell": "Number 4 of 6. One cell's values scatter about the glass's.", "atoms_in_the_cell": {"B": 30, "Na": 16, "O": 53}, "structure": {"method": "A learned potential's quench, last relaxed in r²SCAN+rVV10 by our DFT code.", "cubic_cell_side_angstrom": 10.454, "positions_angstrom": {"B": [[8.42, 1.73, 0.54], [4.28, 5.62, 3.8], [7.62, 7.35, 7.83], [3.63, 3.54, 7.67], [7.95, 2.26, 8.68], [3.28, 1.21, 3.2], [2.2, 9.89, 9.41], [2.65, 5.79, 7.35], [4.06, 7.42, 8.54], [7.59, 9.66, 4.01], [10.14, 7.22, 2.38], [6.89, 5.09, 8.58], [8.63, 8.07, 5.78], [4.18, 9.4, 2.49], [0.21, 9.66, 5.68], [5.57, 3.89, 4.68], [1.23, 4.9, 2.13], [6.11, 3.28, 7.08], [5.59, 4.41, 2.29], [10.16, 2.95, 9.69], [4.2, 7.52, 3.91], [2.14, 2.68, 9.03], [6.05, 8.92, 8.65], [6.4, 4.37, 0.53], [2.25, 9.68, 6.96], [10.32, 1.06, 5.37], [4.81, 8.26, 0.22], [8.33, 10.15, 1.64], [4.24, 10.28, 8.14], [0.41, 5.51, 10.21]], "Na": [[5.23, 0.65, 5.68], [10.05, 0.05, 9.09], [0.7, 10.05, 2.28], [5.28, 1.9, 9.7], [0.22, 3.71, 6.98], [6.04, 1.61, 2.87], [3.7, 4.9, 0.26], [1.95, 7.69, 0.76], [8.04, 1.98, 5.6], [2.4, 3.21, 4.68], [8.45, 7.59, 0.08], [0.53, 7.38, 7.78], [10.37, 2.44, 2.92], [2.51, 1.32, 0.74], [1.25, 6.99, 4.87], [7.27, 6.88, 3.05]], "O": [[4.78, 2.83, 7.55], [6.49, 5.38, 1.43], [5.6, 10.26, 8.19], [10.24, 2.36, 5.17], [10.39, 4.38, 9.66], [0.24, 6.76, 9.9], [7.07, 2.3, 7.65], [7.41, 8.65, 8.22], [2.01, 1.49, 2.86], [1.63, 9.33, 5.82], [6.5, 4.64, 7.39], [9.22, 2.71, 8.55], [7.78, 8.51, 4.83], [1.61, 9.54, 8.19], [6.23, 3.91, 3.46], [3.56, 10.14, 6.95], [1.43, 5.27, 0.91], [1.0, 4.51, 3.27], [2.94, 7.08, 7.83], [0.91, 2.18, 9.43], [4.45, 4.65, 4.87], [9.95, 8.41, 5.89], [4.06, 1.72, 4.13], [3.17, 6.6, 3.94], [4.1, 8.89, 3.76], [5.9, 8.81, 10.12], [3.63, 4.9, 7.79], [3.13, 2.96, 9.88], [8.24, 7.06, 6.66], [3.97, 7.37, 9.95], [9.56, 2.48, 0.51], [4.3, 4.98, 2.5], [5.32, 6.76, 3.92], [5.64, 3.39, 1.15], [1.54, 5.56, 6.67], [0.72, 7.84, 2.73], [5.14, 7.95, 7.97], [7.61, 1.61, 9.88], [9.18, 6.5, 2.03], [4.37, 8.46, 1.49], [3.53, 10.38, 9.32], [2.39, 2.87, 7.66], [6.75, 4.26, 9.68], [3.98, 0.25, 2.23], [10.41, 10.44, 4.44], [7.12, 0.34, 4.46], [9.11, 9.71, 0.68], [7.39, 6.36, 8.77], [10.26, 0.33, 6.58], [8.03, 1.1, 1.71], [7.84, 9.33, 2.66], [1.59, 9.8, 0.1], [6.16, 3.11, 5.64]]}}, "density": {"method": "The volume that VASP's r²SCAN+rVV10 gave after the learned potential's quench.", "known_error": "It was 4% from the measured density (root mean square) in 45 oxide glasses and dense films.", "g_per_cm3": 2.24}, "thermal_conductivity": {"method": "Calculated by the harmonic theory of Allen and Feldman, in r²SCAN+rVV10 without spin, by our plane-wave PAW DFT code. That relaxed the cell's atoms again at its volume, to 0.003 eV/Å, and found its force constants by perturbation theory, at 500 eV and Γ. They were interpolated to 4×4×4 wavevectors, with the long-ranged forces of the Born charges. A mode's diffusivity sums its couplings to the others by the heat flux, and we gave that sum's delta function a Gaussian's standard deviation of 1.6 meV, which is four spacings of the lower half of the modes. The modes have Bose–Einstein statistics, and the structure is frozen at every temperature. Anharmonicity, the long free paths of sound waves, any electrons' heat and a film's interfaces are left out.", "known_error": "It usually reads low, and it failed its check on films. For about 55 bulk oxide glasses at room temperature, it gave a median 0.8 of the measured value, and 0.65 to 1.1 for eight in ten. About a quarter of those were measured as diffusivities, which we multiplied by our own heat capacities. For 19 oxide and nitride films the median was 0.8 too, but that range was 0.5 to 1.6, and it predicted the changes between one laboratory's films no better than assuming none. In–Zn and In–Ga–Zn oxides read 0.45 to 0.75, and no oxide of Hf or Zr could be checked. Other temperatures are nearly unchecked, and the cold values can be much lower still, as Si₃N₄'s was at 100 K.", "at_300_k_w_per_m_k": 0.596, "along_x_y_and_z_at_300_k_w_per_m_k": [0.565, 0.535, 0.687], "by_temperature_w_per_m_k": {"100 K": 0.355, "150 K": 0.446, "200 K": 0.509, "250 K": 0.557, "300 K": 0.596, "400 K": 0.655, "500 K": 0.697, "600 K": 0.727}}, "dielectric_response": {"method": "Perturbation theory in r²SCAN+rVV10 by our DFT code, on a shifted 2×2×2 mesh, with the ions' part from the harmonic modes at Γ. One soft mode can dominate that part in a cell.", "known_error": "These weren't themselves checked against measurements. In 356 oxide cells both constants were a median 2% above those of a method in VASP, whose static constant erred by about 25% against measured oxides. That one was 1.6 to 1.8 times too high for five of nine films with much La or Zr, and only 0.4 to 0.6 of the four highest measured constants, those of Nb₂O₅, SrTa₂O₆, LaLuO₃ and a bismuth borate.", "electronic_dielectric_constant": 2.26, "static_dielectric_constant": 5.62, "mean_born_charges_e": {"B": 2.04, "Na": 1.07, "O": -1.48}}, "notes_on_the_results": {"caution": ["In this cell, as last relaxed in r²SCAN+rVV10 by our DFT code, boron has only two neighbours within 2 Å at 2 of 30 sites. The learned potential's fast quench often leaves such atoms, which a real glass needn't have. In r²SCAN+rVV10, cells with them typically have a harmonic mode at 1,800 to 2,100 cm⁻¹, which cells without them lack."]}, "run_times": ["r²SCAN+rVV10 relaxation, perturbation theory with a field and Allen–Feldman sums in our DFT code (99 atoms): 336 s on 16 vCPUs (AMD EPYC)."]}